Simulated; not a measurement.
{"formula": "SrLuCuS3", "space_group": "Cmcm", "property": "point defect", "of": {"defect": "Li on Sr's site"}, "method": {"name": "r²SCAN supercell at one k-point, searched from several starting structures in PBEsol, corrected for its size, and set against HSE06's band edges", "program": "VASP 6.6.1, with our DFT code for the band edges and the permittivity, and pydefect 0.10.1 for the correction", "known_error": "Twenty-four acceptors' levels were 0.26 eV from measured ones on average, and mostly too deep; formation energies were 0.5 eV off for Schottky and Frenkel pairs, nearly all in halides, and a like calculation of neutral oxygen vacancies was 0.8 eV off."}, "notes": ["Charges from +1 to −1 were calculated, in a supercell of 60 atoms whose images lie 10.0 Å apart. There, at one mean-value k-point, away from Γ, VASP relaxed nine defect structures with PBEsol, and then, with r²SCAN, the best at each charge that the defect held. A relaxation stops, often at its first step in the second functional, once it is predicted to gain under 4 meV more in the first or 8 meV in the second, and that gain is counted. One that runs out of steps may have up to 50 meV left. The size correction (after Kumagai and Oba) uses a static permittivity of 11.7 to 17.7 by axis.", "Only the nearest neighbours are listed, so longer bonds may be left out.", "The remaining notes are on the crystal's structure and ground state.", "r²SCAN puts Cu's and Ag's filled d levels too high, so such a compound's gap is typically 0.6 to 1.1 eV too narrow, and can close."], "structure": {"cell": {"a": 3.889, "b": 12.977, "c": 10.01}, "sites": [["Sr", "4c", 0, 0.2518, 0.25], ["Lu", "4a", 0, 0, 0], ["Cu", "4c", 0, 0.5283, 0.25], ["S", "4c", 0, 0.9256, 0.25], ["S", "8f", 0, 0.3653, 0.5648]], "relaxed_in": "r²SCAN", "starting_structure": "a measured one from the Crystallography Open Database"}, "values": {"host_band_gap_eV": 2.27, "stable_charges": [0, -1], "transition_levels": [{"charges": "0/-1", "above_valence_band_eV": 0.05, "below_conduction_band_eV": 2.22, "kind": "shallow acceptor"}], "formation_energy_with_fermi_level_at_valence_band_top_eV": {"0": 1.18, "-1": 1.23}, "formation_energy_with_fermi_level_in_mid_gap_eV": 0.1, "growth_for_these_energies": {"favours_the_defect": "most", "chemical_potentials_from_elements_at_0_K_eV": {"Li": -2.43, "Sr": -5.01}, "in_equilibrium_with": ["solid CuS from the Materials Project", "solid LiLuS₂ (structure by analogy)"]}}, "ground_state": {"method": "r²SCAN", "program": "our DFT code", "energy_above_hull_meV_per_atom": 0, "magnetic_order": "none"}, "notes_on_the_results": {"notes": ["Aligned by the mean electrostatic potential, HSE06's valence-band top lies 0.62 eV below r²SCAN's, and its conduction-band bottom 0.09 eV above r²SCAN's, whose gap is 1.56 eV with the supercell's settings. Unless it is said below, a deep level stays put while those edges move, so its depth changes by that edge's shift.", "The level (0/−1) is shallow: no deeper state of its hole was found by a search that began in PBEsol, and a hydrogen-like model with a calculated band mass of 0.76 free-electron masses binds it by roughly 0.05 eV.", "At a charge of −1, it has 5 S at 2.41 to 3.00 Å and 1 Cu at 3.60 Å, where Sr had 8 S at 2.98 to 3.48 Å and 3 Cu at 3.49 to 3.59 Å (of which 2 Cu are now 3.83 Å away and 3 S are now 4.06 to 4.52 Å away), and lies 1.2 Å off the site.", "With the Fermi level less than 1.03 eV below the conduction-band bottom its energy is below zero, so it would form until it had pushed the Fermi level back.", "The remaining notes are on the crystal's structure and ground state.", "An estimate puts this formula's other structure higher. It rests on a stored DFT result in our DFT code's r²SCAN+rVV10, shifted by a fit to the scale of our DFT code's r²SCAN. Only the shift depends on a structure that a learned potential relaxed."]}, "run_times": {"this_property": ["Our DFT code, r²SCAN single point (12 atoms, 48 k-points): 11 s on 4 vCPUs (Intel Xeon).", "Our DFT code, HSE06 single point (12 atoms, 48 k-points): 44 s on 16 vCPUs (AMD EPYC).", "Our DFT code, r²SCAN single point with band energies (12 atoms, 96 k-points, bands at 4 k-points): 18 s on 4 vCPUs (Intel Xeon).", "Our DFT code, r²SCAN DFPT Γ-point phonons, permittivity and Born charges with their ground state (12 atoms, 81 k-points, further k-points of its own for the field's response): 51 s on 16 vCPUs (AMD EPYC).", "pydefect, finite-size charge corrections, 12 runs: 2 to 3 s each on 4 vCPUs (Intel Xeon), summing to 28 s.", "Its runs, timed or not, include those on the perfect crystal, and any on an element, but not those behind its hull of competing phases."]}}